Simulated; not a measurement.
{"formula": "La6UO12", "space_group": "R-3", "property": "Raman spectrum", "method": {"name": "harmonic modes at Γ, from force constants, Born charges and Raman tensors by perturbation theory in r²SCAN, with Placzek's formula for a powder's areas at 532 nm and 300 K, off resonance", "program": "The DFT code, with our own scripts for the modes, their symmetries and their areas", "known_error": "In our tests on 40 insulators, half of 110 measured Raman lines were met within 1.4%, and nine in ten within 7%; the line of largest area was the one that is measured strongest in 8 of 10 crystals (whose spectra we took from memory), and no efficiency was set against a measured one."}, "notes": ["Strongest means of largest area. Widths aren't calculated, and a narrow line may stand taller.", "Only a few kinds of bond are examined in naming a mode's motion, so it may also stretch others.", "The vibrations are calculated without spin–orbit coupling, which can shift them with such heavy atoms.", "The remaining notes are on the crystal's structure and ground state.", "Where empty 5f levels set the gap, that in r²SCAN can be far narrower than a hybrid functional's, and we haven't tested it against measurement.", "With spin–orbit coupling a gap in r²SCAN is usually too narrow, so it needn't be nearer the real one than the gap without."], "caution": "Some of these results are doubtful; see the notes after them.", "values": {"lines_allowed_by_symmetry": 18, "strongest_line_cm-1": 691, "strongest_line_percent_of_area": 23, "strongest_line_efficiency_1e-9_per_cm_per_sr": 230, "total_efficiency_1e-9_per_cm_per_sr": 1000, "lines": [{"frequency_cm-1": 90, "symmetry": "Eg", "area_percent_of_strongest": 9, "kinetic_energy_and_motion": "La 93%"}, {"frequency_cm-1": 113, "symmetry": "Ag", "area_percent_of_strongest": 3, "kinetic_energy_and_motion": "La 97%"}, {"frequency_cm-1": 118, "symmetry": "Eg", "area_percent_of_strongest": 14, "kinetic_energy_and_motion": "La 96%"}, {"frequency_cm-1": 124, "symmetry": "Ag", "area_percent_of_strongest": 1, "kinetic_energy_and_motion": "La 98%"}, {"frequency_cm-1": 160, "symmetry": "Ag", "area_percent_of_strongest": 4, "kinetic_energy_and_motion": "La 79%, O 21%"}, {"frequency_cm-1": 178, "symmetry": "Eg", "area_percent_of_strongest": 16, "kinetic_energy_and_motion": "O 62%, La 38%"}, {"frequency_cm-1": 217, "symmetry": "Eg", "area_percent_of_strongest": 13, "kinetic_energy_and_motion": "La 60%, O 40%"}, {"frequency_cm-1": 225, "symmetry": "Ag", "area_percent_of_strongest": 5, "kinetic_energy_and_motion": "O 79%, La 21%; turns UO₆ groups"}, {"frequency_cm-1": 269, "symmetry": "Eg", "area_percent_of_strongest": 24, "kinetic_energy_and_motion": "O 95%; stretches La–O"}, {"frequency_cm-1": 284, "symmetry": "Ag", "area_percent_of_strongest": 58, "kinetic_energy_and_motion": "O 99%; stretches La–O"}, {"frequency_cm-1": 299, "symmetry": "Eg", "area_percent_of_strongest": 65, "kinetic_energy_and_motion": "O 96%; stretches La–O"}, {"frequency_cm-1": 314, "symmetry": "Ag", "area_percent_of_strongest": 16, "kinetic_energy_and_motion": "O 99%; bends UO₆ groups"}, {"frequency_cm-1": 342, "symmetry": "Eg", "area_percent_of_strongest": 54, "kinetic_energy_and_motion": "O 99%; bends UO₆ groups"}, {"frequency_cm-1": 354, "symmetry": "Ag", "area_percent_of_strongest": 15, "kinetic_energy_and_motion": "O 98%; stretches La–O"}, {"frequency_cm-1": 417, "symmetry": "Ag", "area_percent_of_strongest": 10, "kinetic_energy_and_motion": "O 99%; stretches La–O"}, {"frequency_cm-1": 429, "symmetry": "Eg", "area_percent_of_strongest": 27, "kinetic_energy_and_motion": "O 98%; stretches U–O antisymmetrically"}, {"frequency_cm-1": 542, "symmetry": "Eg", "area_percent_of_strongest": 5, "kinetic_energy_and_motion": "O 98%; stretches La–O"}, {"frequency_cm-1": 691, "symmetry": "Ag", "area_percent_of_strongest": 100, "kinetic_energy_and_motion": "O 100%; stretches U–O symmetrically"}], "optical_modes_by_where_symmetry_allows_them": {"Raman": "9Ag + 9Eg", "infrared": "9Au + 9Eu"}, "mean_electronic_permittivity": 4.29}, "structure": {"cell": {"a": 10.479, "c": 9.994}, "sites": [["La", "18f", 0.0437, 0.2533, 0.6465], ["U", "3a", 0, 0, 0], ["O", "18f", 0.0351, 0.2255, 0.4025], ["O", "18f", 0.0404, 0.1892, 0.8934]], "relaxed_in": "r²SCAN", "starting_structure": "a calculated one from the Materials Project"}, "ground_state": {"method": "r²SCAN", "program": "dft", "energy_above_hull_meV_per_atom": 0, "magnetic_order": "none"}, "notes_on_the_results": {"notes": ["In the vibration at 691 cm⁻¹, with the largest move of an atom taken as 0.1 Å, the first-order changes of length include +0.10 Å for U–O (2.10 Å long) and −0.08 to 0.00 Å for La–O (2.36 to 2.79 Å long, and changing most at 2.55).", "For the three strongest lines, the sites with at least 15% of the kinetic energy are: O2 (100%) in the Ag line at 691 cm⁻¹; O1 (89%) in the Eg line at 299 cm⁻¹; O1 (90%) in the Ag line at 284 cm⁻¹. An element's sites are numbered in the structure's order.", "With a least direct gap of only 2.23 eV in r²SCAN, the Raman strengths are rough, and in our test a gap of 1.2 eV gave ZnO the wrong strongest line. They grow fast as a gap narrows, so any error in the gap shows in them, and a laser of 2.33 eV that is near the real gap, or above it, gives other strengths, by resonance.", "A compound of uranium(VI) may be coloured, and near resonance with the laser, even where its calculated gap is wide. In our own test HSE06 gave Cs₂UO₂Cl₄, in space group C2/m, a gap of 4.2 eV, whereas that crystal starts to absorb at 2.5 eV (as quoted by Oher et al., arXiv:1912.05408).", "A separate calculation of its harmonic spectrum, by frozen waves, found no imaginary mode at its own wavevectors."]}, "run_times": {"this_property": ["r²SCAN DFPT Γ-point phonons, permittivity and Born charges with their ground state (19 atoms, 54 k-points, 96-point k-mesh for the field's response in a reduced basis): 6.6 min on 16 vCPUs (Intel Xeon 6975P-C).", "r²SCAN DFPT Raman tensors and χ⁽²⁾ with their ground state (19 atoms, 4×4×4 k-mesh, 4×4×4 k-mesh for the field's response in a reduced basis): 14 min on 16 vCPUs (Intel Xeon).", "Together these used 5.4 vCPU-hours."]}}